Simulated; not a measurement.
{"formula": "Ni4TiGeO8", "space_group": "F-43m", "property": "Raman spectrum", "method": {"name": "harmonic modes at Γ, from force constants by displacements in r²SCAN+U, and Born charges and Raman tensors by perturbation theory in PBEsol, with Placzek's formula for a powder's areas at 532 nm and 300 K, off resonance", "program": "The DFT code, with our own scripts for the modes, their symmetries and their areas", "known_error": "In our tests on 11 magnets with a gap, ten of them with a U, half of 62 measured Raman lines were met within 1.2%, and nine in ten within 3.8%."}, "notes": ["Strongest means of largest area. Widths aren't calculated, and a narrow line may stand taller.", "At third order the DFT code takes a magnet only in a GGA without a U, whose gap is usually far too narrow, and the response may then be several times too large. So the lines' areas, the permittivity and any longitudinal frequency are unsettled, and nothing that rests on them counts as a value.", "Only a few kinds of bond are examined in naming a mode's motion, so it may also stretch others.", "The magnetic order has less symmetry than the atoms, and the modes are averaged over its domains, so any splitting that it causes is left out.", "Polar modes are given at their transverse frequencies, with only the Raman area that is scattered within about 15 cm⁻¹ of those. Their longitudinal and oblique waves scatter at other frequencies, and are left out of the lines, the total and the shares.", "Scattering by magnons is left out.", "The remaining notes are on the crystal's structure and ground state.", "In our tests on oxides of divalent Mn or Ni, the gap in r²SCAN with a U was mostly too narrow, by up to 1.8 eV.", "r²SCAN+U can choose the wrong magnetic order, or give one to a crystal that really has none."], "caution": "Some of these results are doubtful; see the notes after them.", "values": {"lines_allowed_by_symmetry": 13, "strongest_line_cm-1": null, "strongest_line_percent_of_area": null, "strongest_line_efficiency_1e-9_per_cm_per_sr": null, "total_efficiency_1e-9_per_cm_per_sr": null, "lines": [{"frequency_cm-1": 194, "symmetry": "T2", "area_percent_of_strongest": null, "kinetic_energy_and_motion": "Ni 62%, Ge 17%"}, {"frequency_cm-1": 211, "symmetry": "T2", "area_percent_of_strongest": null, "kinetic_energy_and_motion": "Ge 33%, Ti 33%, O 32%"}, {"frequency_cm-1": 230, "symmetry": "E", "area_percent_of_strongest": null, "kinetic_energy_and_motion": "Ni 98%"}, {"frequency_cm-1": 325, "symmetry": "T2", "area_percent_of_strongest": null, "kinetic_energy_and_motion": "Ni 63%, O 15%"}, {"frequency_cm-1": 327, "symmetry": "A1", "area_percent_of_strongest": null, "kinetic_energy_and_motion": "Ni 99%"}, {"frequency_cm-1": 335, "symmetry": "E", "area_percent_of_strongest": null, "kinetic_energy_and_motion": "O 99%"}, {"frequency_cm-1": 398, "symmetry": "T2", "area_percent_of_strongest": null, "kinetic_energy_and_motion": "O 68%, Ni 24%"}, {"frequency_cm-1": 475, "symmetry": "E", "area_percent_of_strongest": null, "kinetic_energy_and_motion": "O 98%"}, {"frequency_cm-1": 496, "symmetry": "T2", "area_percent_of_strongest": null, "kinetic_energy_and_motion": "O 91%"}, {"frequency_cm-1": 633, "symmetry": "T2", "area_percent_of_strongest": null, "kinetic_energy_and_motion": "O 79%; stretches Ge–O"}, {"frequency_cm-1": 646, "symmetry": "T2", "area_percent_of_strongest": null, "kinetic_energy_and_motion": "O 74%, Ti 21%; stretches Ti–O"}, {"frequency_cm-1": 714, "symmetry": "A1", "area_percent_of_strongest": null, "kinetic_energy_and_motion": "O 99%; stretches Ge–O"}, {"frequency_cm-1": 772, "symmetry": "A1", "area_percent_of_strongest": null, "kinetic_energy_and_motion": "O 100%; stretches Ti–O"}], "optical_modes_by_where_symmetry_allows_them": {"Raman": "3A1 + 3E", "Raman and infrared": "7T2", "neither Raman nor infrared": "3T1"}, "mean_electronic_permittivity_in_PBEsol": null}, "structure": {"cell": {"a": 8.298}, "sites": [["Ni", "16e", 0.6256, 0.6256, 0.6256], ["Ti", "4a", 0, 0, 0], ["Ge", "4c", 0.25, 0.25, 0.25], ["O", "16e", 0.3744, 0.3744, 0.3744], ["O", "16e", 0.8723, 0.8723, 0.8723]], "relaxed_in": "r²SCAN+U (U = 2.4 eV on Ni and 1.4 eV on Ti)", "starting_structure": "a calculated one from the Materials Project"}, "ground_state": {"method": "r²SCAN+U", "program": "dft", "energy_above_hull_meV_per_atom": 2, "magnetic_order": "antiferromagnetic"}, "notes_on_the_results": {"notes": ["By the unsettled areas, the line of largest area, at 772 cm⁻¹ and of symmetry A1, has an efficiency of 6116 × 10⁻⁹ per cm and steradian, and 60% of the area of all the transverse lines. Together, they have 10146 × 10⁻⁹ per cm and steradian.", "In the vibration at 772 cm⁻¹, with the largest move of an atom taken as 0.1 Å, the first-order changes of length include +0.03 Å for Ge–O (1.79 Å long), +0.10 Å for Ti–O (1.83 Å long) and −0.06 to −0.01 Å for Ni–O (2.05 to 2.08 Å long, and changing most at 2.05).", "For the three strongest lines by the unsettled areas, the sites with at least 15% of the kinetic energy are: O2 (94%) in the A1 line at 772 cm⁻¹; O1 (93%) in the A1 line at 714 cm⁻¹; Ge (33%), Ti (33%) and O2 (18%) in the T2 line at 211 cm⁻¹. An element's sites are numbered in the structure's order.", "With a least direct gap of only 0.97 eV in PBEsol, the Raman strengths are rough, and in our test a gap of 1.2 eV gave ZnO the wrong strongest line. They grow fast as a gap narrows, so any error in the gap shows in them, and a laser of 2.33 eV that is near the real gap, or above it, gives other strengths, by resonance.", "A separate calculation of its harmonic spectrum, by frozen waves, found no imaginary mode at its own wavevectors."]}, "run_times": {"this_property": ["r²SCAN+U finite-difference Γ-point phonons with their ground state (28 atoms, 36 k-points, spin-polarised): 28 min on 4 vCPUs (Intel Xeon 6975P-C).", "PBEsol single point, 2 runs (28 atoms, spin-polarised): 30 s (36 k-points) and 61 s (150 k-points) on 4 vCPUs (Intel Xeon).", "PBEsol DFPT Raman tensors and χ⁽²⁾ with their ground state (28 atoms, 48 k-points, 144-point k-mesh for the field's response in a reduced basis, spin-polarised): 39 min on 16 vCPUs (Intel Xeon).", "PBEsol DFPT permittivity and Born charges with their ground state (28 atoms, 36 k-points, further k-points of its own for the field's response, spin-polarised): 95 s on 16 vCPUs (Intel Xeon).", "PBEsol single point with band energies, 2 runs (28 atoms, 150 k-points, spin-polarised): 22 s (bands at 17 k-points) and 32 s (bands at 66 k-points) on 16 vCPUs (Intel Xeon).", "Together these used 13 vCPU-hours."]}}